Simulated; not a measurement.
{"formula": "Fr8Sb2Te", "space_group": "Immm", "property": "electric field gradients and quadrupole couplings", "method": {"name": "r²SCAN+rVV10", "program": "dft", "known_error": "In our tests on 74 crystals, 83 quadrupole couplings of various elements lay typically 10% from the measured ones, and within 25% four times in five, though small ones can be far off."}, "notes": ["The gradients are for atoms at rest. Vzz is the tensor's principal value of largest size. A coupling is the size of eQVzz/h, for the isotope's tabulated quadrupole moment Q (Stone, IAEA, INDC(NDS)-0833, 2021). A site's number counts its element's sites in the structure's order.", "Spin–orbit coupling is left out, which can move the gradients at and beside Sb and Te. In our tests it moved some heavy elements' by next to nothing, and Bi's in Bi₂Se₃ by over half.", "We haven't compared a gradient at Fr1, Fr2 and Fr3 with measurement, so the known error doesn't cover it.", "The remaining notes are on the crystal's structure and ground state.", "Nearly all the compounds of Fr from which the hull is built are copies of like elements' compounds, so a missing competing phase is likelier than usual.", "Without spin–orbit coupling, a narrow gap in r²SCAN+rVV10 of a compound of Sb, Te, Hg or Tl can be too wide as well as too narrow."], "caution": "Some of these results are doubtful; see the notes after them.", "values": {"sites": {"Fr1": {"Vzz_1e21_V_per_m2": -5.4, "asymmetry": 0.9}, "Fr2": {"Vzz_1e21_V_per_m2": -7.28, "asymmetry": 0.08}, "Fr3": {"Vzz_1e21_V_per_m2": 5.85, "asymmetry": 0.47}, "Sb": {"Vzz_1e21_V_per_m2": -5.43, "asymmetry": 0.14, "Vzz_axis": "along a", "isotope": "121Sb", "quadrupole_coupling_size_MHz": 71.3, "highest_NQR_line_MHz": 21.3}, "Te": {"Vzz_1e21_V_per_m2": 8.0, "asymmetry": 0.2}}}, "structure": {"cell": {"a": 6.417, "b": 9.394, "c": 19.251}, "sites": [["Fr", "4g", 0, 0.2763, 0], ["Fr", "4i", 0, 0, 0.1745], ["Fr", "8l", 0, 0.2314, 0.3483], ["Sb", "4j", 0.5, 0, 0.3174], ["Te", "2b", 0, 0.5, 0.5]], "relaxed_in": "r²SCAN+rVV10", "starting_structure": "a guess, made by putting other elements into another crystal's structure, with its cell estimated from like compounds, by learned potentials and a fit to DFT's volumes"}, "ground_state": {"method": "r²SCAN+rVV10", "program": "dft", "energy_above_hull_meV_per_atom": 0, "magnetic_order": "none"}, "notes_on_the_results": {"notes": ["By Löwdin's projections, Sb's p orbital along the axis of Vzz holds 1.60 electrons, and the two across it 1.57 each on average. These counts move charge from anions to cations, so they compare only between sites with like neighbours, and to about 0.03 electron. In our tests an imbalance of under 0.2 electron followed the gradient poorly.", "Where the asymmetry is near 1, Vzz's sign and axis say little."]}, "run_times": {"this_property": ["r²SCAN+rVV10 single point with electric field gradients (11 atoms, 64 k-points): 32 s on 4 vCPUs (AMD EPYC).", "r²SCAN+rVV10 single point (11 atoms, 64 k-points): 42 s on 4 vCPUs (AMD EPYC).", "Together these used 4.9 vCPU-minutes."]}}